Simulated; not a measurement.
{"formula": "Ho2Te5", "space_group": "Cmcm", "property": "phonon-limited electrical resistivity", "method": {"name": "An attempt at harmonic phonons and their coupling to the electrons by linear response in r²SCAN, without spin–orbit coupling", "program": "our DFT code", "known_error": "In our tests, several metals that have been made had an imaginary phonon in PBEsol, and of the 48 that didn't, three had one in r²SCAN."}, "notes": ["The second relaxation and the linear response have no dispersion forces.", "The remaining notes are on the crystal's structure and ground state.", "Ho is calculated as trivalent, with its 4f electrons held in the core, so their moment and levels are left out. Its PAW file is pslibrary's, regenerated with an added f projector that was set by agreement with VASP.", "The ground state's values with spin–orbit coupling are our DFT code's without it, plus the changes that VASP finds in r²SCAN, since our DFT code can't add it with our PAW files that hold 4f electrons in the core."], "values": {"resistivity_300K_microohm_cm": null}, "structure": {"cell": {"a": 4.349, "b": 43.189, "c": 4.331}, "sites": [["Ho", "4c", 0, 0.0991, 0.25], ["Ho", "4c", 0, 0.3072, 0.25], ["Te", "4c", 0, 0.1732, 0.25], ["Te", "4c", 0, 0.379, 0.25], ["Te", "4c", 0, 0.543, 0.25], ["Te", "4c", 0, 0.7502, 0.25], ["Te", "4c", 0, 0.9571, 0.25]], "relaxed_in": "r²SCAN+rVV10", "starting_structure": "a calculated one from the Materials Project"}, "ground_state": {"method": "r²SCAN+rVV10", "program": "our DFT code", "energy_above_hull_meV_per_atom": 15, "magnetic_order_without_4f_moments": "none"}, "notes_on_the_results": {"notes": ["No value is given. Its phonons are real at the calculated wavevectors but come out imaginary between them, as they do in a crystal that is nearly unstable, or on a mesh that is too coarse. One such is 3.2i meV, which may be a real instability or the interpolation's fault. No larger mesh was tried, by our limits on a calculation's memory and time. For the linear response, the crystal was first relaxed again in r²SCAN, where its volume is 2.7% larger and its atoms move by up to 0.10 Å."]}, "run_times": {"this_property": ["Our DFT code, r²SCAN single point (14 atoms, 42 k-points): 37 s on 4 vCPUs (Intel Xeon).", "Our DFT code, r²SCAN relaxation, 2 runs (14 atoms): 34 s (240 k-points, 5 steps) and 36 s (90 k-points, 6 steps) on 16 vCPUs (Intel Xeon).", "Our DFT code, r²SCAN DFPT electron–phonon coupling with its ground state, Boltzmann resistivity and Eliashberg equations, completed despite an imaginary phonon (14 atoms, 243 k-points, 9-point q-mesh, 4,608-point fine k- and q-mesh): 73 min on 60 vCPUs (Intel Xeon).", "Together these used 74 vCPU-hours."]}}